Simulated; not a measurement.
{"material": "HfGe₂ on AlGaN₂(0001)", "family": "contacts to nitride semiconductors", "design": {"semiconductor": "AlGaN2", "face": "(0001)", "contact": "HfGe2"}, "name": "HfGe₂ on AlGaN₂(0001)", "semiconductor": "AlGaN2", "semiconductor_face": "(0001)", "contact": "HfGe2", "contact_structure": "C49", "contact_space_group": "Cmcm", "spin": "none, so any magnetic order is left out", "terminating_element": null, "segregated_element": null, "method": "Periodic cells of alternating semiconductor and contact, each with two interfaces and its own orientation of the contact, which takes the strain. The learned potential PET-MAD chose each cell's endings and arrangement. Our DFT code then relaxed all but the semiconductor's middle in r²SCAN (PAW, 480 eV). A barrier joins r²SCAN's Fermi level to the bulk's HSE06 band edges through the electrostatic potential in that middle, with spin–orbit coupling in the valence edge. It is the named face's, and the interface energy is the mean of that face's and the opposite one's. The interface energy is against the bulk semiconductor and the strained contact, whose strain energy is the learned potential's, at the chemical potentials given, which are in the middle of any range that is left free, and against the pure element for any added atoms. That with no reservoir has each cell at the potentials that favour it least, of those that the two crystals allow with the difference between the two mixed elements held as given. A relaxation has settled once its forces are under 0.12 eV/Å and the next step promises under 0.03 eV, or once they are under 0.35 eV/Å and two steps have gained under 0.03 eV.", "check_against_measurements": {"summary": "This method failed its comparison with measurements on such contacts. Against published electron barriers of 13 contacts on GaN and AlN, it was 1.16 eV off (root mean square), though studies of n-type and p-type layers differ by more than that among themselves. Within one study, the difference between two contacts was 1.00 eV off, which is worse than the 0.42 eV of predicting none. AlGaN₂, BN, most compounds and interface energies are unchecked. That comparison came before the search was made to favour stoichiometric faces, and a rerun of most of its cases was still worse than predicting none. The calculated gaps of GaN and AlN are 3.15 and 5.61 eV, against a measured 3.43 (Liu et al., MRS Proceedings) and 6.02 (Physical Review B 82, 075208, 2010). So these values are this method's, and aren't known to be a real contact's.", "properties": {}}, "notes": ["with one cell, the barrier is that of the arrangement found, and another search could give a different one", "across this face the ordered alloy is a stack of pure planes, and each face is tried with only three of its four endings, so which parent compound's layer the contact meets, and a surplus of up to a plane, needn't be a preference", "on this polar face the barrier is rough, as the potential's slope in the semiconductor's middle is followed in a straight line to the face", "every interface is clean and at 0 K; the search lets the outer 3 to 4 Å of each crystal mix, which for a reactive metal can take up most or all of the contact, as that may be only 11 Å thick", "the search is short and can miss the lowest arrangement, and the barriers have no image lowering or band bending", "the k-mesh is shifted to leave out the zone's centre, so states at a band's very edge aren't sampled; a negative barrier means that the Fermi level lies in the band, and its size is rough", "VASP supplied the band edges' small steps from the k-mesh to the true extrema, and the spin–orbit shift", "the two mixed elements' chemical potentials differ as the energies of formation of AlN and GaN do, or as nearly as the contact allows", "in choosing the cells, any more or less N than a stoichiometric face has was priced at whichever end of the semiconductor's range of chemical potentials favours it least", "AlGaN₂ is an ordered crystal, which stands for the alloy with equal parts", "the search could add or remove outer atoms, so the element that meets the contact needn't be the one that usually ends this face"], "electron_barrier_eV": 0.68, "hole_barrier_eV": 3.5, "hse06_band_gap_eV": 4.18, "interface_energy_J_per_m2": 1.34, "interface_energy_with_no_reservoir_J_per_m2": 2.38, "values_are": "means over the cells", "cells_without_a_result": 0, "barrier_standard_error_eV": 0.27, "barrier_standard_error_is": "from the 0.27 eV by which such a contact's cells usually scatter", "chemical_potentials_against_the_elements_eV": {"Al": -2.6, "Ga": -0.65, "N": -0.65, "Hf": -0.72, "Ge": -0.36}, "cells": [{"contact_face": "(010)", "contact_strains_percent": [2.3, -1.7], "area_angstrom2": 42.8, "formula": "Al20Ga20Ge30Hf20N43", "electron_barrier_eV": 0.68, "hole_barrier_eV": 3.5, "interface_energy_J_per_m2": 1.34, "rough_electron_barrier_at_the_opposite_face_eV": 1.93, "k_mesh": [6, 4, 1], "largest_force_eV_per_angstrom": 0.175, "relaxation_settled": true, "thickest_mixed_layer_angstrom": 0.0, "contact_atoms": 50, "contact_atoms_over_3.6_angstrom_from_the_semiconductors": 36, "structure_from_the_learned_potential": {"lattice_angstrom": [[0.0, 5.448, 0.0], [-7.864, -2.724, 0.0], [1.421, 2.214, 42.463]], "species": ["Hf", "Hf", "Hf", "Ge", "Ge", "Ge", "Ge", "Ge", "Hf", "Hf", "Hf", "Ge", "N", "N", "N", "N", "N", "Ga", "Ga", "Ga", "Ga", "Ga", "N", "N", "N", "N", "N", "Al", "Al", "Al", "Al", "Al", "N", "N", "N", "N", "N", "Ga", "Ga", "Ga", "Ga", "Ga", "N", "N", "N", "N", "N", "Al", "Al", "Al", "Al", "Al", "N", "N", "N", "N", "N", "Ga", "Ga", "Ga", "Ga", "Ga", "N", "N", "N", "N", "N", "Al", "Al", "Al", "Al", "Al", "N", "N", "N", "N", "N", "Ga", "Ga", "Ga", "Ga", "Ga", "Al", "Al", "N", "N", "N", "Al", "N", "N", "Al", "Al", "Hf", "Hf", "N", "N", "N", "Hf", "Hf", "Hf", "Ge", "Ge", "Ge", "Ge", "Ge", "Ge", "Hf", "Hf", "Hf", "Ge", "Ge", "Ge", "Ge", "Ge", "Ge", "Hf", "Hf", "Hf", "Ge", "Ge", "Ge", "Ge", "Ge", "Ge", "Hf", "Hf", "Hf", "Ge", "Ge", "Ge", "Ge", "Ge", "Ge"], "cartesian_positions_angstrom": [[-7.594, 1.415, -15.805], [-4.981, -1.456, -15.803], [-2.353, 1.337, -15.798], [-2.357, 4.057, -15.153], [-7.514, -1.284, -14.89], [-5.057, 1.248, -14.901], [-1.018, -0.07, -13.374], [-3.698, 2.735, -13.368], [-3.632, -0.021, -12.744], [-1.094, 2.666, -12.742], [-6.288, 2.801, -12.378], [-6.293, 0.071, -12.23], [-3.184, -0.019, -10.67], [-1.536, 2.698, -10.667], [-7.727, 2.724, -10.558], [-4.856, 2.722, -10.554], [-6.292, 0.01, -10.261], [-1.52, 4.563, -10.01], [-3.201, 1.84, -10.001], [-4.706, -0.949, -9.808], [-0.014, 1.773, -9.806], [-6.293, 1.809, -9.647], [-1.567, 4.546, -8.007], [-3.151, 1.822, -8.003], [-0.02, 1.805, -7.87], [-4.698, -0.919, -7.872], [-6.291, 1.817, -7.761], [-3.127, 0.012, -7.361], [-1.591, 2.737, -7.361], [-6.291, -0.025, -7.282], [-4.691, 2.72, -7.286], [-0.028, -0.004, -7.287], [-6.292, -0.013, -5.407], [-3.136, 0.009, -5.463], [-4.704, 2.722, -5.412], [-0.018, -0.002, -5.412], [-1.584, 2.733, -5.463], [-7.877, -0.904, -4.759], [-4.706, -0.904, -4.759], [-6.292, 1.816, -4.76], [-1.584, 4.537, -4.756], [-3.136, 1.814, -4.757], [-7.864, -0.908, -2.798], [-4.718, -0.908, -2.798], [-6.291, 1.816, -2.798], [-1.573, 4.54, -2.798], [-3.145, 1.816, -2.798], [-6.291, 0.0, -2.226], [-3.145, 0.0, -2.226], [-4.718, 2.724, -2.226], [0.0, 0.0, -2.226], [-1.573, 2.724, -2.226], [-6.291, 0.0, -0.334], [-3.145, 0.0, -0.334], [-4.718, 2.724, -0.334], [0.0, 0.0, -0.334], [-1.573, 2.724, -0.334], [-7.864, -0.908, 0.334], [-4.718, -0.908, 0.334], [-6.291, 1.816, 0.334], [-1.573, 4.54, 0.334], [-3.145, 1.816, 0.334], [-7.864, -0.908, 2.3], [-4.718, -0.908, 2.3], [-6.291, 1.816, 2.3], [-1.573, 4.54, 2.3], [-3.145, 1.816, 2.3], [-6.291, 0.0, 2.872], [-3.145, 0.0, 2.872], [-4.718, 2.724, 2.872], [0.0, 0.0, 2.872], [-1.573, 2.724, 2.872], [-6.312, -0.017, 5.011], [-3.09, 0.015, 4.763], [-4.708, 2.715, 4.761], [-0.023, -0.009, 4.777], [-1.595, 2.754, 4.774], [-8.024, -0.974, 5.429], [-4.582, -0.941, 5.357], [-6.298, 1.924, 5.388], [-1.563, 4.532, 5.51], [-3.136, 1.816, 5.423], [-6.321, -0.069, 7.056], [-3.103, 0.162, 8.055], [-3.113, 1.901, 7.345], [-6.267, 1.783, 7.434], [-4.692, -0.885, 7.376], [-4.68, 2.756, 7.909], [-7.888, -0.923, 7.547], [-1.545, 4.589, 7.456], [-1.607, 2.797, 8.14], [-0.01, 5.41, 8.202], [-5.957, 0.864, 9.659], [-3.675, 4.208, 10.327], [-4.823, 2.58, 9.814], [-1.978, 2.895, 9.964], [-7.575, 2.078, 9.979], [-3.176, 1.526, 11.103], [-6.281, -2.35, 11.591], [-0.666, 3.558, 11.521], [-5.562, 0.235, 12.143], [-3.429, -1.775, 12.822], [-1.001, 0.717, 12.528], [-4.922, 2.042, 13.961], [-7.463, -0.452, 13.99], [-2.231, -0.491, 14.602], [-2.248, 2.182, 14.904], [-7.467, 2.252, 14.884], [-4.917, -0.548, 14.93], [-3.557, 3.528, 17.06], [-0.913, 0.856, 17.062], [-6.172, 0.839, 17.05], [-0.915, 3.55, 17.054], [-6.171, -1.907, 17.042], [-3.559, 0.832, 17.075], [-2.24, -0.538, 19.19], [-7.475, -0.533, 19.214], [-4.872, 2.192, 19.219], [-2.24, 2.187, 19.918], [-7.489, 2.19, 19.924], [-4.858, -0.536, 19.924], [-0.935, 3.553, 21.676], [-6.179, -1.891, 21.676], [-3.553, 0.83, 21.674], [-0.936, 0.829, 22.382], [-6.176, 0.836, 22.37], [-3.558, 3.551, 22.371], [-2.248, 2.196, 24.536], [-7.477, 2.193, 24.535], [-4.862, -0.529, 24.521], [-7.482, -0.523, 24.518], [-4.863, 2.192, 24.537], [-2.243, -0.545, 24.52]]}, "structure_relaxed_in_r2scan": {"lattice_angstrom": [[0.0, 5.448, 0.0], [-7.864, -2.724, 0.0], [1.193, 2.868, 42.726]], "species": ["Hf", "Hf", "Hf", "Ge", "Ge", "Ge", "Ge", "Ge", "Hf", "Hf", "Hf", "Ge", "N", "N", "N", "N", "N", "Ga", "Ga", "Ga", "Ga", "Ga", "N", "N", "N", "N", "N", "Al", "Al", "Al", "Al", "Al", "N", "N", "N", "N", "N", "Ga", "Ga", "Ga", "Ga", "Ga", "N", "N", "N", "N", "N", "Al", "Al", "Al", "Al", "Al", "N", "N", "N", "N", "N", "Ga", "Ga", "Ga", "Ga", "Ga", "N", "N", "N", "N", "N", "Al", "Al", "Al", "Al", "Al", "N", "N", "N", "N", "N", "Ga", "Ga", "Ga", "Ga", "Ga", "Al", "Al", "N", "N", "N", "Al", "N", "N", "Al", "Al", "Hf", "Hf", "N", "N", "N", "Hf", "Hf", "Hf", "Ge", "Ge", "Ge", "Ge", "Ge", "Ge", "Hf", "Hf", "Hf", "Ge", "Ge", "Ge", "Ge", "Ge", "Ge", "Hf", "Hf", "Hf", "Ge", "Ge", "Ge", "Ge", "Ge", "Ge", "Hf", "Hf", "Hf", "Ge", "Ge", "Ge", "Ge", "Ge", "Ge"], "cartesian_positions_angstrom": [[-7.607, 1.426, -15.82], [-4.976, -1.415, -15.817], [-2.358, 1.364, -15.814], [-2.36, 4.087, -15.166], [-7.527, -1.294, -14.934], [-5.056, 1.306, -14.936], [-1.017, -0.043, -13.405], [-3.705, 2.757, -13.404], [-3.628, 0.001, -12.721], [-1.094, 2.698, -12.723], [-6.296, 2.77, -12.483], [-6.295, 0.053, -12.162], [-3.181, -0.012, -10.647], [-1.536, 2.701, -10.646], [-7.739, 2.723, -10.544], [-4.843, 2.73, -10.543], [-6.292, 0.007, -10.195], [-1.514, 4.568, -10.009], [-3.205, 1.849, -10.002], [-4.705, -0.955, -9.806], [-0.012, 1.763, -9.805], [-6.289, 1.823, -9.669], [-1.568, 4.544, -7.981], [-3.151, 1.82, -7.978], [-0.026, 1.802, -7.847], [-4.693, -0.918, -7.849], [-6.29, 1.826, -7.754], [-3.126, 0.011, -7.356], [-1.591, 2.735, -7.356], [-6.292, -0.019, -7.3], [-4.694, 2.72, -7.288], [-0.024, -0.006, -7.289], [-6.29, -0.013, -5.404], [-3.136, 0.01, -5.445], [-4.704, 2.721, -5.399], [-0.015, -0.004, -5.399], [-1.582, 2.734, -5.445], [-7.874, -0.905, -4.767], [-4.707, -0.905, -4.767], [-6.291, 1.813, -4.769], [-1.582, 4.538, -4.76], [-3.136, 1.814, -4.76], [-7.864, -0.908, -2.798], [-4.718, -0.908, -2.798], [-6.291, 1.816, -2.798], [-1.573, 4.54, -2.798], [-3.145, 1.816, -2.798], [-6.291, 0.0, -2.226], [-3.145, 0.0, -2.226], [-4.718, 2.724, -2.226], [0.0, 0.0, -2.226], [-1.573, 2.724, -2.226], [-6.291, 0.0, -0.334], [-3.145, 0.0, -0.334], [-4.718, 2.724, -0.334], [0.0, 0.0, -0.334], [-1.573, 2.724, -0.334], [-7.864, -0.908, 0.334], [-4.718, -0.908, 0.334], [-6.291, 1.816, 0.334], [-1.573, 4.54, 0.334], [-3.145, 1.816, 0.334], [-7.864, -0.908, 2.3], [-4.718, -0.908, 2.3], [-6.291, 1.816, 2.3], [-1.573, 4.54, 2.3], [-3.145, 1.816, 2.3], [-6.291, 0.0, 2.872], [-3.145, 0.0, 2.872], [-4.718, 2.724, 2.872], [0.0, 0.0, 2.872], [-1.573, 2.724, 2.872], [-6.306, -0.004, 4.807], [-3.13, 0.01, 4.755], [-4.737, 2.702, 4.759], [0.007, 0.011, 4.781], [-1.563, 2.742, 4.759], [-7.901, -0.91, 5.47], [-4.693, -0.923, 5.363], [-6.311, 1.816, 5.455], [-1.561, 4.55, 5.44], [-3.133, 1.837, 5.392], [-6.236, -0.16, 7.836], [-3.111, 0.117, 7.907], [-3.129, 1.883, 7.323], [-6.33, 1.786, 7.493], [-4.649, -0.969, 7.312], [-4.702, 2.692, 7.926], [-7.938, -0.884, 7.482], [-1.556, 4.605, 7.38], [-1.665, 2.848, 8.099], [-0.076, 5.496, 8.116], [-6.238, 1.264, 10.012], [-4.132, 4.583, 10.212], [-4.914, 2.752, 9.848], [-2.168, 3.199, 9.905], [-7.858, 2.547, 10.015], [-3.25, 1.844, 11.092], [-6.506, -1.868, 11.694], [-1.257, 4.384, 11.366], [-5.68, 0.728, 12.397], [-3.763, -1.271, 12.762], [-1.094, 1.505, 12.686], [-5.198, 2.746, 14.149], [-7.7, 0.237, 14.241], [-2.468, 0.182, 14.39], [-2.509, 2.876, 15.041], [-7.742, 2.928, 15.076], [-5.118, 0.124, 15.101], [-3.788, 4.224, 17.22], [-1.161, 1.511, 17.222], [-6.412, 1.511, 17.23], [-1.171, 4.214, 17.214], [-6.407, -1.221, 17.225], [-3.79, 1.529, 17.219], [-2.478, 0.153, 19.38], [-7.723, 0.146, 19.391], [-5.098, 2.874, 19.397], [-2.478, 2.877, 20.106], [-7.725, 2.872, 20.102], [-5.1, 0.15, 20.109], [-1.167, 4.234, 21.885], [-6.41, -1.218, 21.884], [-3.784, 1.512, 21.888], [-1.166, 1.51, 22.608], [-6.408, 1.508, 22.595], [-3.789, 4.237, 22.598], [-2.481, 2.88, 24.774], [-7.716, 2.864, 24.774], [-5.098, 0.149, 24.767], [-7.713, 0.147, 24.749], [-5.099, 2.874, 24.764], [-2.483, 0.154, 24.751]]}}], "notes_on_the_results": {"notes": ["the search could add or remove atoms at the chemical potentials given, as if from a reservoir, and the interface energy includes what that gained; had the two crystals been their only source, with pure elements left over or the alloy's proportions shifted, the same cells would give 2.38 J/m², or less if those elements reacted in turn"]}, "run_times": ["structure search with the learned potential PET-MAD (133 atoms): 706 s on 16 vCPUs (AMD EPYC).", "r²SCAN relaxation in our DFT code (133 atoms): 743 s on 16 vCPUs (AMD EPYC).", "r²SCAN single point in our DFT code (133 atoms): 1,013 s on 16 vCPUs (AMD EPYC)."]}